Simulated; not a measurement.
{"reaction": "YCp3(PH3) → YCp3 + PH3", "what": "Loss of PH3 from tris(cyclopentadienyl)(phosphine)yttrium as a neutral molecule, in the gas", "ligands": {"Cp": "cyclopentadienyl", "PH3": "phosphine"}, "about": "Each species is calculated as one uncharged molecule in vacuum, in its lowest form found, whatever its form in a real solid, liquid or vapour. Molecules are chosen to fill series, and some have never been made.", "series": ["Loss of L from YCp3L as a neutral molecule, in the gas"], "method": {"program": "The DFT code, in Gaussian basis sets, with all electrons and scalar relativity (X2C).", "structures": "Shapes, conformers and spins were searched with the learned potential OrbMol-v2. The lowest few of each spin were then relaxed in PBE0-D3(BJ), which also gave the harmonic vibrations. That used x2c-TZVPPall on C and H, and the energies' basis on other atoms.", "energies": "Single points on those structures, each with a search for lower electronic states, in x2c-TZVPPall (quadruple zeta from K on) with added diffuse functions, and with no counterpoise correction. Open shells are unrestricted, and so is a singlet where that lowers it. Each species has the spin that is lowest in ωB97M-V, which is the main method. ωB97M(2) is a double hybrid.", "CCSD(T)": "On restricted Hartree–Fock orbitals, in x2c-TZVPPall, plus MP2's change on going to x2c-QZVPPall with added diffuse functions. Hf to Hg instead have cc-pwCVTZ-PP and cc-pwCVQZ-PP, with core potentials. The valence is correlated, with any shells just under it, and the rest is frozen. It isn't extrapolated to a complete basis.", "thermal_terms": "An ideal gas at 1 bar, of rigid rotors with PBE0-D3(BJ)'s unscaled harmonic vibrations. The entropy of modes under about 100 cm⁻¹ is damped by Grimme's formula. Only one conformer counts, so entropies and free energies of floppy molecules are rough. All the methods share these terms, and the spin–orbit shift.", "charges_and_bond_orders": "Intrinsic charges and spin populations come from the DFT code's own form of intrinsic atomic orbitals, and bond orders are Wiberg–Mayer indices in similar orbitals.", "spin_orbit_coupling": "Its shift is that of self-consistent two-component PBE0, in a triple-zeta basis with spin–orbit core potentials on heavy atoms. A light degenerate radical has its first-order lowering instead, and a free F, Cl or Br atom has its hydride's shift plus that lowering (an atom's from the DFT code's built-in PBE atom)."}, "check_against_measurements": "This reaction counts as unchecked, as the check had too few cases like it. On 25 measured binding enthalpies of neutral ligands (mostly CO on transition metals, and amines and ethers on group 13), ωB97M-V is off by a mean of 13 kJ/mol (12%), and misses the marks that were set beforehand.", "check_of_the_search": "Of 139 random reactions that were searched again, with 2.5 times the effort and other random starts, 0 of 263 species and 2 of 32 saddles came out over 4 kJ/mol lower. The largest fall in a barrier was 41 kJ/mol (13%). The reaction enthalpies moved by a mean of 0.1 kJ/mol (0.04%). That leaves out 1 whose repeat hadn't ended.", "products_less_reactants": {"enthalpy_at_298_K_kJ_per_mol": {"ωB97M-V": 46.0, "PBE0-D3(BJ)": 52.5, "r²SCAN-D4": 50.2, "ωB97M(2)": 49.4, "CCSD(T)": 48.1}, "agreement": "The 5 values agree on its sign. They span 7 kJ/mol, or 14% of ωB97M-V's.", "its_parts_kJ_per_mol": {"ωB97M-V electronic energy": 52.8, "spin–orbit shift": 0.0, "PBE0-D3(BJ) zero-point energy": -8.0, "heating to 298 K": 1.2}, "PBE0-D3(BJ)_entropy_at_298_K_J_per_mol_K": 145, "ωB97M-V_Gibbs_energy_at_1_bar_kJ_per_mol": {"298 K": 3, "500 K": -27, "700 K": -56}, "D3(BJ)_dispersion's_part_of_PBE0's_value_kJ_per_mol": 22.6}, "the_broken_bond_in_PBE0-D3(BJ)": {"ligand": "PH3", "distances_Å": {"Y–P": 2.865}, "bond_order": 0.45, "relaxed_force_constant_N_per_m": 54, "ligand's_intrinsic_charge_e": 0.2, "ligand's_Bader_charge_e": 0.02, "electronic_energy_to_part_the_unrelaxed_fragments_kJ_per_mol": 70, "their_relaxation_afterwards_kJ_per_mol": {"the rest": -10, "the ligand": -2}}, "ceilings_on_the_rate": {"method": "A rough ceiling, as no path was searched: the equilibrium constant, times the rate at which the two products would rejoin if every collision of hard spheres 5 Å across did so, and at most kT/h. A barrier to rejoining, a change of spin or the need to line up makes the real rate lower, perhaps by powers of ten. It's the forward rate alone, in the high-pressure limit, so a small molecule at a reactor's pressure can be far slower, and a surface far faster. The rates aren't checked against measurements, and an error of 10 kJ/mol changes one 8-fold at 300 °C. The methods share their entropies, whose error can be tenfold too, and isn't in the spread.", "200 °C": {"log10_of_the_rate_per_s": {"ωB97M-V": 12.4, "PBE0-D3(BJ)": 11.7, "r²SCAN-D4": 11.9, "ωB97M(2)": 12.0, "CCSD(T)": 12.2}, "spread_across_methods_in_powers_of_ten": 0.7, "in_ωB97M-V": {"set_by": "the products' parting", "ΔH_kJ_per_mol": 44, "log10_of_the_prefactor_of_exp(−ΔH/RT)_per_s": 17.2}}, "300 °C": {"log10_of_the_rate_per_s": {"ωB97M-V": 13.1, "PBE0-D3(BJ)": 12.6, "r²SCAN-D4": 12.8, "ωB97M(2)": 12.9, "CCSD(T)": 13.0}, "spread_across_methods_in_powers_of_ten": 0.4, "at the cap that kT/h sets": ["ωB97M-V"]}, "400 °C": "In every method it's at the cap that kT/h sets, 10^13.1 per s, so the energies don't limit it."}, "species": [{"species": "YCp3(PH3)", "name": "tris(cyclopentadienyl)(phosphine)yttrium", "formula": "C15H18PY", "spin": "singlet", "starts_relaxed": {"by the learned potential": 48, "by DFT, until clearly higher": 2}, "in_PBE0-D3(BJ)": {"bonds_to_the_centre": [{"ligand": "Cp", "count": 3, "binds": "by 5 of its 5 possible donor atoms", "distances_Å": {"Y–C": [2.673, 2.674, 2.698, 2.727, 2.728]}, "sum_of_those_bonds'_orders": 0.97, "ligand's_intrinsic_charge_e": -0.42}, {"ligand": "PH3", "count": 1, "distances_Å": {"Y–P": 2.865}, "bond_order": 0.45, "relaxed_force_constant_N_per_m": 54, "ligand's_intrinsic_charge_e": 0.2}], "angles_degrees": {"Cp–Y–Cp": [119], "Cp–Y–P": [96]}, "centre's_charge_e": {"intrinsic": 1.06, "Bader": 1.91}, "dipole_moment_D": 2.55, "highest_filled_level_eV": -5.46, "orbital_gap_eV": 4.89, "zero_point_energy_kJ_per_mol": 732.0, "entropy_at_298_K_J_per_mol_K": 549, "strongest_harmonic_infrared_bands_[cm⁻¹,km/mol]": [[267, 57], [790, 414], [801, 273], [1001, 64], [1038, 56]], "atoms_Å": "Y 0.000 0.000 0.000; C -1.070 -2.154 -1.284; C -1.807 -2.041 -0.096; C -2.534 -0.837 -0.146; C -2.273 -0.224 -1.392; C -1.361 -1.027 -2.091; H -0.451 -2.994 -1.566; H -1.805 -2.747 0.719; H -3.214 -0.472 0.610; H -2.701 0.704 -1.739; H -0.964 -0.834 -3.076; C -0.509 -0.800 2.500; C 0.005 0.510 2.621; C 1.376 0.469 2.305; C 1.701 -0.850 1.952; C 0.532 -1.639 2.076; H -1.527 -1.099 2.698; H -0.547 1.379 2.949; H 2.055 1.306 2.316; H 2.689 -1.212 1.706; H 0.462 -2.701 1.894; C 0.010 1.879 -1.975; C -0.451 2.508 -0.803; C 0.634 2.598 0.098; C 1.749 1.995 -0.502; C 1.360 1.546 -1.787; H -0.575 1.676 -2.858; H -1.443 2.902 -0.640; H 0.605 3.051 1.076; H 2.735 1.905 -0.071; H 2.009 1.098 -2.526; P 2.105 -1.544 -1.181; H 2.117 -1.790 -2.573; H 3.448 -1.117 -1.079; H 2.326 -2.880 -0.777"}}, {"species": "YCp3", "name": "tris(cyclopentadienyl)yttrium", "formula": "C15H15Y", "spin": "singlet", "starts_relaxed": {"by the learned potential": 32, "by DFT, until clearly higher": 1}, "in_PBE0-D3(BJ)": {"bonds_to_the_centre": [{"ligand": "Cp", "count": 3, "binds": "by 5 of its 5 possible donor atoms", "distances_Å": {"Y–C": [2.656, 2.656, 2.673, 2.674, 2.71]}, "sum_of_those_bonds'_orders": 0.99, "ligand's_intrinsic_charge_e": -0.42}], "angles_degrees": {"Cp–Y–Cp": [120]}, "centre's_charge_e": {"intrinsic": 1.26, "Bader": 1.95}, "dipole_moment_D": 0.0, "highest_filled_level_eV": -5.59, "orbital_gap_eV": 4.24, "zero_point_energy_kJ_per_mol": 661.1, "entropy_at_298_K_J_per_mol_K": 484, "strongest_harmonic_infrared_bands_[cm⁻¹,km/mol]": [[229, 22], [281, 79], [793, 476], [804, 174], [1041, 89]], "atoms_Å": "Y 0.000 0.000 0.000; C 0.052 1.535 2.188; C -0.805 2.228 1.315; C -0.048 2.664 0.214; C 1.295 2.279 0.428; C 1.357 1.582 1.646; H -0.228 1.089 3.132; H -1.864 2.375 1.453; H -0.419 3.237 -0.625; H 2.125 2.491 -0.228; H 2.243 1.162 2.096; C -2.144 -0.526 -1.505; C -2.591 0.342 -0.482; C -2.529 -0.355 0.735; C -2.044 -1.657 0.468; C -1.835 -1.766 -0.918; H -2.096 -0.293 -2.560; H -2.926 1.358 -0.619; H -2.809 0.028 1.704; H -1.906 -2.444 1.195; H -1.474 -2.639 -1.436; C 1.263 -2.271 -0.556; C 2.141 -1.571 0.303; C 2.639 -0.459 -0.398; C 2.040 -0.441 -1.670; C 1.200 -1.574 -1.773; H 0.740 -3.185 -0.316; H 2.419 -1.867 1.305; H 3.338 0.268 -0.017; H 2.227 0.284 -2.449; H 0.621 -1.854 -2.639"}}, {"species": "PH3", "name": "phosphine", "formula": "H3P", "smiles": "P", "spin": "singlet"}], "run_times": ["search over shapes, conformers and spins, with the learned potential OrbMol-v2, 3 runs (4 to 35 atoms): 8 to 472 s each on 4 vCPUs (AMD EPYC).", "PBE0-D3(BJ) relaxations and vibrations, in the DFT code, 2 runs (31 to 35 atoms): 228 to 669 s each on 16 vCPUs (AMD EPYC).", "single points in four functionals, with PBE0's charges and bond orders, in the DFT code, 2 runs (31 to 35 atoms): 197 to 339 s each on 16 vCPUs (AMD EPYC).", "PBE0-D3(BJ) relaxations and vibrations, in the DFT code (4 atoms): 8 s on 4 vCPUs (AMD EPYC).", "single points in four functionals, with PBE0's charges and bond orders, in the DFT code (4 atoms): 8 s on 4 vCPUs (AMD EPYC).", "PBE0 single points without and with spin–orbit coupling, in the DFT code, 2 runs (31 to 35 atoms): 23 to 59 s each on 16 vCPUs (AMD EPYC).", "CCSD(T) in a triple-zeta basis, and MP2 in a quadruple-zeta one, in the DFT code, 2 runs (31 to 35 atoms): 110 to 123 s each on one H200.", "PBE0 single points without and with spin–orbit coupling, in the DFT code (4 atoms): 3 s on 4 vCPUs (AMD EPYC).", "CCSD(T) in a triple-zeta basis, and MP2 in a quadruple-zeta one, in the DFT code (4 atoms): 4 s on 4 vCPUs (AMD EPYC).", "PBE0-D3(BJ) single points of the two unrelaxed fragments, in the DFT code (31 atoms): 35 s on 16 vCPUs (AMD EPYC)."]}